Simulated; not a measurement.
{"formula": "LaNi4Cu", "space_group": "P-6m2", "property": "electric field gradients and quadrupole couplings", "method": {"name": "r²SCAN", "program": "our DFT code", "known_error": "In our tests on 74 crystals, none a known magnet or with a U, 83 quadrupole couplings lay typically 10% from the measured ones, but small ones can be far off, and in four salts with nearly degenerate d orbitals Fe's Mössbauer splittings were mostly 1.6 to 3 times too large."}, "notes": ["The gradients are for atoms at rest. Vzz is the tensor's principal value of largest size. A coupling is the size of eQVzz/h, for the isotope's tabulated quadrupole moment Q (Stone, IAEA, INDC(NDS)-0833, 2021). A site's number counts its element's sites in the structure's order.", "The gradients are those of the magnetic state, whose order, uneven filling of the orbitals or slight distortion can give a site a gradient or an asymmetry that the structure's symmetry forbids. Where it makes a site's atoms differ, the largest is given. An NQR line leaves out the hyperfine field of that order, which would split it."], "caution": "Some of these results are doubtful; see the notes after them.", "values": {"sites": {"La": {"Vzz_1e21_V_per_m2": 7.65, "asymmetry": 0.0, "isotope": "139La", "quadrupole_coupling_size_MHz": 38.1, "highest_NQR_line_MHz": 8.17}, "Ni1": {"Vzz_1e21_V_per_m2": -1.11, "asymmetry": 0.0, "isotope": "61Ni", "quadrupole_coupling_size_MHz": 4.33, "highest_NQR_line_MHz": 2.17}, "Ni2": {"Vzz_1e21_V_per_m2": -2.74, "asymmetry": 0.81, "isotope": "61Ni", "quadrupole_coupling_size_MHz": 10.8, "highest_NQR_line_MHz": 5.93}, "Cu": {"Vzz_1e21_V_per_m2": -6.17, "asymmetry": 0.0, "Vzz_axis": "along c", "isotope": "63Cu", "quadrupole_coupling_size_MHz": 32.8, "highest_NQR_line_MHz": 16.4}}}, "structure": {"cell": {"a": 5.003, "c": 3.935}, "sites": [["La", "1a", 0, 0, 0], ["Ni", "1c", "1/3", "2/3", 0], ["Ni", "3k", 0.4993, 0.5007, 0.5], ["Cu", "1e", "2/3", "1/3", 0]], "relaxed_in": "r²SCAN", "starting_structure": "a calculated one from the Materials Project"}, "ground_state": {"method": "r²SCAN", "program": "our DFT code", "energy_above_hull_meV_per_atom": 2, "magnetic_order": "ferromagnetic"}, "notes_on_the_results": {"notes": ["By Löwdin's projections, Cu's d orbitals hold 9.70 electrons, and dxy + dx²−y² − (dxz + dyz)/2 − dz² is +0.03, with z along the axis of Vzz. These counts move charge from anions to cations, so they compare only between sites with like neighbours, and to about 0.03 electron. A positive imbalance makes Vzz more positive, but uneven p orbitals, which aren't counted, often outweigh it.", "The gradient at Ni1 and Ni2 is less sure than the known error says. In our repeats of gradients over 0.3 × 10²¹ V/m² that passed our other checks, our DFT code's and VASP's sizes differed by over a quarter at 17 of 48 sites of Ni and 12 of 44 of Ir, against 4% of all others.", "At La, Ni1 and Ni2, a coarser mesh of k-points may change the gradient by up to a quarter, or by 0.04 × 10²¹ V/m² where it is small.", "Where the asymmetry is near 1, Vzz's sign and axis say little.", "The remaining notes are on the crystal's structure and ground state.", "DFT often gives a metal weak moments that the real one lacks, so this one's may not be real."]}, "run_times": {"this_property": ["Our DFT code, r²SCAN single point with electric field gradients (6 atoms, 5,376 k-points, spin-polarised): 85 s on 16 vCPUs (AMD EPYC).", "Our DFT code, r²SCAN single point with electric field gradients (6 atoms, 2,704 k-points, spin-polarised): 2.2 min on 4 vCPUs (AMD EPYC).", "Our DFT code, r²SCAN single point (6 atoms, 1,300 k-points, spin-polarised): 89 s on 4 vCPUs (AMD EPYC).", "Together these used 38 vCPU-minutes."]}}